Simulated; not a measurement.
{"formula": "Ni3V2O8", "space_group": "Cmce", "property": "relaxed structure and ground state", "method": {"name": "RPBE", "program": "dft", "in_general": "The crystal is relaxed with density functional theory in a plane-wave PAW code, using RPBE, a GGA functional, with spin. DFT starts from a learned potential's guess (PET-MAD or PET-OMat) where that lies near the starting structure, and from the starting structure too where the guess goes far. A few collinear magnetic orders are tried wherever a moment survives, and the relaxation keeps the starting symmetry unless such an order lowers it. All this is at 0 K, for perfectly ordered crystals, without zero-point energy, spin–orbit coupling, a Hubbard U or long-range dispersion forces."}, "structure": {"cell": {"a": 6.009, "b": 11.608, "c": 8.358}, "sites": [["Ni", "4a", 0, 0, 0], ["Ni", "8e", 0.25, 0.1304, 0.25], ["V", "8f", 0, 0.1239, 0.6176], ["O", "8f", 0, -0.0013, 0.2447], ["O", "8f", 0, 0.2478, 0.2265], ["O", "16g", 0.2329, 0.1176, 0.4973]], "relaxed_in": "RPBE", "starting_structure": "a measured one from the Crystallography Open Database", "before_relaxation": {"space_group": "Cmce", "cell": {"a": 5.933, "b": 11.385, "c": 8.239}, "sites": [["Ni", "4a", 0, 0, 0], ["Ni", "8e", 0.25, 0.131, 0.25], ["V", "8f", 0, 0.124, 0.62], ["O", "8f", 0, 0.001, 0.241], ["O", "8f", 0, 0.249, 0.233], ["O", "16g", 0.237, 0.121, 0.495]]}}, "values": {"volume_Å3_per_atom": 11.21, "density_g_per_cm3": 4.63, "formation_energy_eV_per_atom": -1.486, "band_gap_eV": 1.1, "least_direct_gap_eV": 1.1, "magnetic_order": "ferrimagnetic", "net_spin_moment_μB_per_formula_unit": 2.0, "largest_atomic_spin_moment_μB": 1.52}, "measured": ["Measured at an unlisted temperature: a = 5.933 Å, b = 11.385 Å and c = 8.239 Å (Isasi, Journal of Alloys and Compounds 322, 89, 2001; COD 1526438). The relaxed volume is 4.8% larger. In the measured cell, the relaxed fractional coordinates put every atom within 0.06 Å of its measured place."], "notes_on_the_results": {"notes": ["Relaxed Ni₃V₂O₈: space group Cmce, 26 atoms in the primitive cell, 11.21 Å³ per atom, 4.63 g/cm³", "Neighbours: Ni1 has 6 O (2 at 2.05 and 4 at 2.11 Å) [NiO₆ octahedron, angles 81 to 99°]. Ni2 has 6 O (2 at 2.04, 2 at 2.07 and 2 at 2.14 Å) [NiO₆ octahedron, angles 86 to 96°]. V has 4 O (2 at 1.72, 1 at 1.75 and 1 at 1.83 Å) [VO₄ tetrahedron]. O1 has 1 V at 1.83 Å and 3 Ni (1 at 2.05 and 2 at 2.14 Å). O2 has 1 V at 1.75 Å and 2 Ni at 2.04 Å. O3 has 1 V at 1.72 Å and 2 Ni at 2.07 and 2.11 Å. The shortest Ni–Ni distance is 2.99 Å, Ni–V 3.41 Å and V–V 3.48 Å.", "Formation energy: −1.486 eV per atom, from ferromagnetic fcc Ni (space group Fm-3m), bcc V (space group Im-3m) and O₂ molecules.", "Magnetism: undecided, since the lowest states are too close to rank with confidence. One has opposed spins and no net moment, and the results here are for another, which is ferrimagnetic, with a net moment of 2.00 μB per formula unit (μ₀M = 0.160 T). Spins are opposed in half of the Ni1–Ni2 pairs at 2.99 Å and in all of the Ni2–Ni2 pairs at 3.00 Å. The moments within atomic spheres, whose radii are about 0.4 of each atom's shortest bond and so grow with it, are Ni1 1.52; Ni2 ±1.51; V 0.04; O1 0.06; O3 0.07 and 0.00 μB.", "This is the lowest state found from 19 collinear starts. On the structure relaxed from parallel spins, rougher runs with fewer k-points give the states these energies in meV per Ni, by the share of pairs that are opposed: this order (half of Ni1–Ni2 at 2.99 Å, none of Ni2–Ni2 at 5.01 Å, none of Ni1–Ni1 at 5.15 Å and all of Ni2–Ni2 at 5.17 Å), −6.3; half of Ni1–Ni2 at 2.99 Å, none of Ni2–Ni2 at 5.01 Å, all of Ni1–Ni1 at 5.15 Å and all of Ni2–Ni2 at 5.17 Å, −6.0; half of Ni1–Ni2 at 2.99 Å, none of Ni2–Ni2 at 5.01 Å, none of Ni1–Ni1 at 5.15 Å and none of Ni2–Ni2 at 5.17 Å, −5.0; all of Ni1–Ni2 at 2.99 Å, all of Ni2–Ni2 at 5.01 Å, none of Ni1–Ni1 at 5.15 Å and none of Ni2–Ni2 at 5.17 Å, −2.6; parallel, 0. With each relaxed and with the full k-points, this state lies 6.8 meV per Ni below parallel spins. The list leaves out further states, from −4.7 up.", "Band gap (RPBE): 1.10 eV, direct, at a point near k = (0.02, 0, 0.41). Both edges belong to the minority spin. Here k is in the reciprocal axes of the conventional cell."]}, "run_times": {"this_calculation": ["The learned potential PET-OMat, first guess at the structure, which DFT may not use (26 atoms): 10 s on 4 vCPUs (AMD EPYC).", "RPBE single point, 12 runs (26 atoms): from 10 s (48 k-points, light settings) to 34 s (48 k-points, spin-polarised, light settings) on 4 vCPUs (AMD EPYC), summing to 4.5 min.", "RPBE single point, 12 runs (spin-polarised): from 10 s (26 atoms, 48 k-points, light settings) to 68 s (26 atoms, 144 k-points) on 16 vCPUs, summing to 3.8 min.", "RPBE relaxation, 3 runs (26 atoms, spin-polarised): from 14 s (72 k-points, 6 steps) to 59 s (144 k-points, 5 steps) on 16 vCPUs, summing to 95 s.", "RPBE single point with band energies, 3 runs (26 atoms, 144 k-points, spin-polarised): from 24 s (bands at 30 k-points) to 49 s (bands at 21 k-points) on 16 vCPUs, summing to 1.8 min.", "Together these used 2.2 vCPU-hours."]}}